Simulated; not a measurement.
{"formula": "Pd2VAl", "space_group": "P4/mmm", "property": "altermagnetism and spin splitting", "method": {"name": "r²SCAN", "program": "dft", "known_error": "Its classing of a given order agreed with a second analysis for all 137 antiferromagnets in our tests, so it is as sure as the calculated order and structure."}, "notes": ["In the calculated order, spins are opposed in all of the V–V pairs at 2.83 Å and in none at 4.00 Å. The real crystal's pattern can be another.", "The remaining notes are on the crystal's structure and ground state.", "r²SCAN can give a metal moments that are too large, or that the real one lacks, and can choose the wrong order."], "values": {"is_altermagnet": false, "largest_spin_moment_within_a_sphere_μB": 1.95}, "structure": {"cell": {"a": 2.831, "c": 7.206}, "sites": [["Pd", "2g", 0, 0, 0.273], ["V", "1c", 0.5, 0.5, 0], ["Al", "1d", 0.5, 0.5, 0.5]], "relaxed_in": "r²SCAN", "starting_structure": "a calculated one from the Alexandria database"}, "ground_state": {"method": "r²SCAN", "program": "dft", "energy_above_hull_meV_per_atom": 43, "magnetic_order": "antiferromagnetic"}, "notes_on_the_results": {"notes": ["It isn't an altermagnet, since a translation takes one spin's atoms to the other's, which makes the two spins' bands the same at every k-point. None of the orders that were searched is one."]}}